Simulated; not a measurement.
{"formula": "La2PtCu", "space_group": "Pmc2_1", "property": "surface energy and work function", "of": {"face": "(0 1 0)", "terminations": ["LaCu, with LaCu at 1.39 Å beneath it as cut", "LaPt, with LaPt at 1.35 Å beneath it as cut"]}, "method": {"name": "r²SCAN on a slab", "program": "dft", "known_error": "In our r²SCAN tests, work functions were 0.2 eV too low on average and up to 0.7 (37 faces of 16 crystals), and five elements' mean surface energies within 21% of measurement; compounds' are untested."}, "notes": ["The surface stress is rough: in our test on one face of a metal, it went from 0.8 to 1.9 N/m with the mesh and the thickness.", "The cut breaks 17.2 La–La (3.78 to 3.94 Å), 8.6 La–Cu (3.07 to 3.13 Å), 8.6 La–Pt (3.06 to 3.10 Å) and 5.7 Pt–Cu (2.80 Å) bonds per nm², for the two new faces together.", "The slab's two sides differ, so its energy and stress are their means, and any pair of numbers is in the order of the terminations.", "The slab is bare and stoichiometric. A learned potential (PET-OMat) chose its cut and starting positions, from which r²SCAN relaxed it, with its middle held. A reconstruction may have been missed, and no other thickness was tried.", "The values leave out spin–orbit coupling."], "values": {"mean_surface_energy_J_per_m2": 0.93, "work_function_eV": [2.69, 2.74], "mean_tensile_surface_stress_averaged_over_directions_N_per_m": 1.1, "outer_atoms_move_out_from_slab_middle_A": [{"La": -0.12, "Cu": -0.29}, {"La": 0.0, "Pt": -0.36}]}, "structure": {"cell": {"a": 4.594, "b": 5.777, "c": 7.576}, "sites": [["La", "2a", 0, 0.1222, 0], ["La", "2b", 0.5, 0.3875, 0.3701], ["Pt", "2a", 0, 0.3783, 0.6459], ["Cu", "2b", 0.5, 0.1188, 0.7216]], "relaxed_in": "r²SCAN", "starting_structure": "a calculated one from the Open Quantum Materials Database", "slab": {"atoms": 24, "thickness_A": 17.3, "surface_cell": {"a": 4.59, "b": 7.58, "gamma": 90.0}}}, "ground_state": {"method": "r²SCAN", "program": "dft", "energy_above_hull_meV_per_atom": 13, "magnetic_order": "none"}, "notes_on_the_results": {"notes": ["Another cut of this face gives 0.97 J/m², as the mean of its two sides.", "Another cut of this face gives 1.0 J/m²."]}, "run_times": {"this_property": ["The learned potential PET-OMat, first guess at the structure, which DFT may not use (8 atoms): 8 s on 4 vCPUs (AMD EPYC).", "The learned potential PET-OMat, screening and relaxations of candidate slabs, 4 runs (at most 112 atoms): from 44 s (1 face) to 2.3 min (13 faces) on 16 vCPUs, summing to 4.6 min.", "r²SCAN relaxation in a fixed cell, 6 runs (cell with vacuum): from 34 s (24 atoms, 40 k-points, 5 steps) to 2.6 min (48 atoms, 24 k-points, 6 steps) on 16 vCPUs, summing to 8.4 min.", "r²SCAN single point, 11 runs: from 19 s (8 atoms, 1,152 k-points) to 4.9 min (48 atoms, 48 k-points, cell with vacuum) on 16 vCPUs, summing to 16 min.", "Together these used 7.8 vCPU-hours.", "These runs were for 6 cuts of its faces together."]}}